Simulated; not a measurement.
{"formula": "Ca3SbP", "space_group": "Pnma", "property": "band gap", "method": {"name": "HSE06, without phonons or spin–orbit coupling, but for the values that name the coupling", "program": "dft", "known_error": "In our tests on 150 semiconductors to which it gave 1 to 4 eV, HSE06 missed the measured gap by 0.3 eV on average, and was up to about 1 eV too narrow in ionic ones."}, "notes": ["The change that spin–orbit coupling makes to the gap is from HSE06 made self-consistent with it.", "In our tests on 16 gaps under 4 eV, HSE06 with the coupling was 0.2 eV narrower than measured on average, and it can be 1 eV narrower in an ionic crystal."], "structure": {"cell": {"a": 7.785, "b": 10.532, "c": 7.404}, "sites": [["Ca", "4c", 0.047, 0.25, 0.1109], ["Ca", "8d", 0.1965, 0.056, 0.6935], ["Sb", "4c", 0.4332, 0.25, 0.9813], ["P", "4a", 0, 0, 0]], "relaxed_in": "r²SCAN+rVV10", "starting_structure": "a calculated one from the Alexandria database"}, "values": {"band_gap_eV": 1.74, "gap_type": "direct", "valence_top_at": "Γ", "conduction_bottom_at": "Γ", "least_direct_gap_eV": 1.74, "band_gap_with_spin_orbit_eV": 1.66, "least_direct_gap_with_spin_orbit_eV": 1.66}, "ground_state": {"method": "r²SCAN+rVV10", "program": "dft", "energy_above_hull_meV_per_atom": 0, "band_gap_eV": 1.47, "band_gap_with_spin_orbit_eV": 1.4, "magnetic_order": "none"}, "run_times": {"this_property": ["HSE06 single point with band energies (20 atoms, 36 k-points, bands at 6 k-points): 44 s on 32 vCPUs (AMD EPYC).", "HSE06 single point (20 atoms, 8 k-points): 16 s on 16 vCPUs (AMD EPYC).", "HSE06+SOC single point (20 atoms, 8 k-points): 2.1 min on 16 vCPUs (AMD EPYC).", "Together these used 61 vCPU-minutes."]}}